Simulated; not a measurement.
{"formula": "SrZrO3", "space_group": "Pm-3m", "property": "relaxed structure and formation energy", "method": {"name": "r²SCAN", "program": "dft", "known_error": "On oxides and halides in our tests, it missed measured formation enthalpies by 0.07 eV per atom and volumes by 1% on average."}, "notes": ["A learned potential took the relaxation's first steps, and DFT finished it. No distortion of lower symmetry was looked for, except any that an order of spins or orbitals brings, so the crystal may be unstable against one.", "The hull is built from a list of measured and predicted phases of these elements, in the same method. Most of those were relaxed by a learned potential and then loosely by DFT, which in a few left the potential's cell as it was.", "In our tests the cohesive energies of 22 transition metals missed by 0.4 eV per atom on average, and a compound carries its elements' errors in proportion.", "The formation energy is relative to fcc Sr (ferromagnetic in r²SCAN, unlike the real metal; the moments lower it by about 8 meV per atom), ω-Zr (lower in r²SCAN than its usual form) and O₂ molecules.", "The gap in r²SCAN is typically 20 to 30% too narrow, by our tests."], "values": {"formation_energy_eV_per_atom": -3.541, "energy_above_hull_meV_per_atom": 51, "cohesive_energy_eV_per_atom": 6.74, "band_gap_eV": 3.9, "gap_is_direct": false, "least_direct_gap_eV": 4.22, "density_g_per_cm3": 5.28, "volume_Å3_per_atom": 14.27, "magnetic_order": "none", "dimensions_of_bonding": 3, "is_polar": false, "nearest_neighbours_Å": {"Zr–O": 2.07, "Sr–O": 2.93}, "neighbours": {"Sr": "12 O at 2.93 Å [SrO₁₂ cuboctahedron]", "Zr": "6 O at 2.07 Å [ZrO₆ octahedron]", "O": "2 Zr at 2.07 Å (180° apart) and 4 Sr at 2.93 Å"}, "shortest_distances_of_other_pairs_Å": {"Sr–Zr": 3.59}, "lowest_mixture_of_other_formulas": [{"formula": "Sr4Zr3O10", "space_group": "Pbca", "share_of_atoms": 0.773, "formation_energy_eV_per_atom": -3.515, "structure_is_from": "the Materials Project"}, {"formula": "Sr2Zr7O16", "space_group": "R-3", "share_of_atoms": 0.227, "formation_energy_eV_per_atom": -3.688, "structure_is_from": "the Materials Project"}], "energy_above_that_mixture_meV_per_atom": 12}, "measured": ["Measured: density 5.48 g/cm³ (cubic perovskite, pycnometry).", "Measured: density 5.48 g/cm³ (cubic, theoretical (X-ray) density).", "Measured on SrZrO3 (Pnma): formation enthalpy -422.6 kcal/mol (298 K).", "Measured on SrZrO3 (Pnma): formation enthalpy -1767.3 kJ/mol (298 K).", "Measured on SrZrO3 (Pnma): formation enthalpy -1778.2 kJ/mol (298 K).", "Measured on SrZrO3 (Pnma): volume 13.79 Å³/atom (diffraction)."], "structure": {"cell": {"a": 4.147}, "sites": [["Sr", "1a", 0, 0, 0], ["Zr", "1b", 0.5, 0.5, 0.5], ["O", "3c", 0, 0.5, 0.5]], "relaxed_in": "r²SCAN", "before_relaxation": {"source": "a calculated one from the Materials Project", "space_group": "Pm-3m", "cell": {"a": 4.198}, "sites": [["Sr", "1a", 0, 0, 0], ["Zr", "1b", 0.5, 0.5, 0.5], ["O", "3c", 0, 0.5, 0.5]]}}, "notes_on_the_results": {"notes": ["The crystal lies 51 meV per atom above another structure of this formula, a measured one (COD 1528398) in space group Pnma. That structure has a formation energy of −3.592 eV per atom and 13.9 Å³ per atom, and is listed with 20 atoms in its primitive cell. On its own mesh of k-points, that structure's gap is 4.3 eV in r²SCAN.", "No moments survive from a start with parallel spins.", "The band gap is indirect, from R to Γ. The least direct gap lies at Γ."]}, "run_times": {"relaxation_and_ground_state": ["r²SCAN single point, 2 runs (5 atoms): 2 s (9×9×9 k-mesh) and 3 s (128 k-points, spin-polarised) on 4 vCPUs (AMD EPYC).", "r²SCAN relaxation (5 atoms, 128 k-points, 4 steps): 3 s on 4 vCPUs (AMD EPYC).", "r²SCAN single point with band energies, 2 runs (5 atoms, 128 k-points): 1 s (bands at 4 k-points) and 2 s (bands at 49 k-points) on 4 vCPUs (AMD EPYC).", "Together these used 44 vCPU-seconds."]}}